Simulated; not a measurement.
{"formula": "ScMn6Sn6", "space_group": "P6/mmm", "property": "vacancy", "of": {"defect": "Sn vacancy", "site": ["Sn", "2c", "1/3", "2/3", 0], "ends_as": "Mn on Sn's site, 4.8 Å from a vacancy of Mn", "charge": 0}, "method": {"name": "r²SCAN supercell, relaxed in a fixed cell", "program": "dft", "known_error": "In 25 pure metals the vacancy's energy was 0.3 eV from the measured one on average and up to 1.1 eV off; no alloy or metallic compound was checked, and of magnetic compounds only two oxides, whose O vacancies were 0.3 and 0.9 eV too high."}, "notes": ["It is in an antiferromagnetic supercell of 52 atoms that repeats every 10.6 Å.", "In the compound the chemical potential of Sn is at most its element's, and wherever it is lower, the vacancy costs less by as much.", "An element's sites are numbered in the order in which the structure lists them.", "The values leave out spin–orbit coupling.", "The remaining notes are on the crystal's structure and ground state.", "r²SCAN can give a metal moments that are too large, or that the real one lacks, and can choose the wrong order.", "r²SCAN's large moments on Mn made several metals' volumes over 5% too large in our tests."], "caution": "The crystal's structure or ground state is in some doubt; see the notes after the results.", "structure": {"cell": {"a": 5.57, "c": 9.061}, "sites": [["Sc", "1a", 0, 0, 0], ["Mn", "6i", 0.5, 0, 0.2466], ["Sn", "2c", "1/3", "2/3", 0], ["Sn", "2d", "1/3", "2/3", 0.5], ["Sn", "2e", 0, 0, 0.3324]], "relaxed_in": "r²SCAN", "starting_structure": "a calculated one from the Materials Project"}, "values": {"formation_energy_with_its_atom_put_in_its_element_eV": 1.28, "the_same_with_no_atom_moved_eV": 2.04, "element_as": "grey Sn (space group Fd-3m)", "change_of_net_moment_muB": null}, "ground_state": {"method": "r²SCAN", "program": "dft", "energy_above_hull_meV_per_atom": 3, "magnetic_order": "antiferromagnetic", "kind_of_order_is_decided_in_this_method": false}, "notes_on_the_results": {"notes": ["Of the sites that DFT relaxed, the cheapest is Sn1.", "Relaxing moves the nearest atoms: 6 Mn by 0.02 Å inwards on average; 3 Sc by 0.03 Å inwards on average; 3 Sn by 0.16 Å inwards on average. One Mn atom moves into the empty site and leaves its own, so the defect is an antisite, 4.8 Å from a vacancy of Mn. The distances that shorten by 0.4 Å or more, to under 3.6 Å, are 1 Mn–Mn from 5.23 to 2.72 Å, 1 Mn–Mn from 4.83 to 2.73 Å, 1 Mn–Mn from 6.55 to 2.73 Å, 1 Mn–Mn from 7.06 to 2.75 Å, 1 Mn–Mn from 5.56 to 2.80 Å, 1 Mn–Sc from 3.56 to 3.14 Å and 4 more, which may include new bonds.", "It has a net moment of 6.79 μB. A state with another net moment lies within 0.03 eV of this one, so its moment is unsure.", "A learned potential (PET-OMat) gave DFT its first guesses, and found no other low minimum by pushing the atoms around this vacancy. The potential also relaxed nearby atoms of other elements into the empty site. Only its lowest result was a further starting structure for DFT, with one Mn moved in from 4.8 Å away, though the nearest Mn lies at 2.7 Å. That led to the lowest form. A form with the site still empty could persist behind a barrier, which wasn't calculated. Such a starting structure might lower another site too. Such a search can miss a still lower form. Also relaxed: Sn2, 0.31 eV higher (its largest move is Sn's 0.09 Å); Sn1 from its first guess, 0.58 eV higher (its largest move is Sn's 0.17 Å); Sn3, 0.63 eV higher (its largest move is Sc's 0.46 Å). Part of that comparison is only on the relaxation's coarser k-points.", "The remaining notes are on the crystal's structure and ground state.", "The magnetic order is undecided, since the lowest states are too close to rank with confidence.", "In its magnetic order, a distortion strains the crystal by up to 0.7% and shifts atoms by up to 0.03 Å, which is averaged out in the structure that is given."]}, "run_times": {"this_property": ["The learned potential PET-OMat, relaxations of a supercell with a vacancy (51 atoms, 3 defect positions): 47 s on 16 vCPUs (AMD EPYC).", "r²SCAN relaxation in a fixed cell, 3 runs (51 atoms, 3×3×3 k-mesh, spin-polarised): from 2.9 min (4 steps) to 5.7 min (8 steps) on 16 vCPUs (AMD EPYC), summing to 12 min.", "r²SCAN relaxation in a fixed cell (51 atoms, 3×3×3 k-mesh, spin-polarised, 7 steps): 12 s on one H100 GPU.", "r²SCAN single point (26 atoms, 360 k-points, spin-polarised): 7 s on one H100 GPU.", "r²SCAN single point, 3 runs (spin-polarised): from 59 s (26 atoms, 54 k-points) to 8.4 min (51 atoms, 3×3×3 k-mesh) on 4 vCPUs (Intel Xeon 6975P-C), summing to 17 min.", "r²SCAN single point (51 atoms, 3×3×3 k-mesh, spin-polarised): 2.4 min on 16 vCPUs (AMD EPYC).", "r²SCAN relaxation in a fixed cell, 3 runs (3×3×3 k-mesh, spin-polarised): from 3.9 min (51 atoms, 5 steps) to 6.0 min (52 atoms, 4 steps) on 16 vCPUs (Intel Xeon), summing to 15 min.", "r²SCAN single point, 2 runs (51 atoms, 3×3×3 k-mesh, spin-polarised): 4.9 to 5.5 min each on 16 vCPUs (Intel Xeon).", "r²SCAN single point, 2 runs (51 atoms, 180 k-points, spin-polarised): 17 to 18 min each on 32 vCPUs (Intel Xeon).", "Together these used 30 vCPU-hours and 19 s of an H100.", "Its runs, timed or not, include those on the perfect crystal, but not any shared ones behind its element's energy.", "Besides those, the learned potential PET-OMat, relaxations with an atom of another element moved into the empty site: 6 min on 16 vCPUs (AMD EPYC), for 64 vacancies at once."]}}